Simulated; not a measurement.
{"material": "amorphous SiO₂/largely crystalline HfO₂ with an oxide layer of 50% La and 50% Zr, at 3.6×10¹⁴ cations/cm²", "family": "thinner and thicker dipole layers between amorphous silica and largely crystalline hafnia", "design": {"dopant": "La", "codopant": "Zr", "share": 50, "cations": 4}, "added_cations_1e14_per_cm2": {"La": 1.81, "Zr": 1.81}, "method": "Learned potentials made this structure. NEP89 quenched the two films, and PET-MAD relaxed them, and then, with every mass set to 25 u, melted the middle of the stack at 5000 K, held it at 3200 K for 4.5 ps, cooled it to 1400 K in 9 ps and then to 100 K, and relaxed it. r²SCAN at 500 eV (PAW, Γ point, dipole correction) then relaxed it for up to 12 steps, towards 0.12 eV/Å. Atoms tagged 0 stayed where the potentials put them, and those tagged 2 moved as one body. The undoped stacks' and crystalline oxides' values were calculated beforehand in the DFT code, with the same PAW files. A threshold shift is the vacuum step of a blank, which is the same stack with a layer of HfO₂, less this stack's. The blank's layer has as many cations as this one. What HSE06 adds to the blank is taken from a blank with eight. No cell was tested for whether bonds still join the silica to the hafnia.", "check_against_measurements": "At this dose the method failed its check. With La, Al and Y, mean shifts from the blank were 0.165 V off, where predicting no shift gives 0.166, though the three came out in the measured order. From the stack with no layer, which wasn't the check's zero, they were 0.05 V off. The measured values were interpolated or scaled from other doses, and the other elements and quantities are unchecked at this one. Measured with La alone, in other stacks: −55 mV for each 10¹⁴/cm² (Suarez-Segovia et al., IEEE Electron Device Letters), and −0.35 V from a cap of unknown dose (Sato et al., VLSI Symposium 2008). No measured shift was compared for Zr.", "limits": "There is no silicon channel, gate metal or fixed charge, and the layer was put at the interface by hand. The potentials have no explicit long-range electrostatics. PET-MAD's energies favour large dipoles more than r²SCAN's do, so it probably exaggerates differences between layers. The slab's free faces can set its gap. The melt's height is fixed by an assumed volume for each oxide, which the added thickness mostly repeats.", "note": "This is one small glass. Its step scatters from glass to glass by 0.6 to 1.2 V, depending on the layer, so only the mean of many is a prediction. A state's shares are as the DFT code divides it among the atoms, and another division would give other shares.", "zero_of_the_shifts": "The blank only adds HfO₂ to HfO₂, which should shift nothing, yet its vacuum step lies 0.21 ± 0.05 V from that of the stack with no layer, for an unknown cause. So the zero of these shifts is unsure by about that much, and those from the blank were mostly more negative than the measured ones.", "threshold_shift_of_all_cells_V": {"mean": -0.257, "standard_error": 0.071, "cells": 127, "mean_from_the_stack_with_no_layer": -0.046}, "r2SCAN": {"vacuum_step_hafnia_less_silica_eV": -1.446, "slab_gap_eV": 4.24, "highest_filled_state_shares": {"Si": 0.01, "O": 0.96, "Hf": 0.03, "La": 0.0, "Zr": 0.0}, "lowest_empty_state_shares": {"Si": 0.0, "O": 0.4, "Hf": 0.59, "La": 0.0, "Zr": 0.01}, "threshold_shift_V": 0.187, "largest_force_left_eV_per_angstrom": 0.119, "dopants": {"La": {"effective_coordination_number": 6.09, "oxygen_bond_angstrom": 2.487, "share_of_its_oxygens_on_Si": 0.31, "share_of_its_oxygens_on_Hf": 0.77}, "Zr": {"effective_coordination_number": 5.15, "oxygen_bond_angstrom": 2.061, "share_of_its_oxygens_on_Si": 0.44, "share_of_its_oxygens_on_Hf": 0.67}}, "Si_O_Si_bridges": 43, "oxygens_on_one_Si": 10, "O_O_bonds": 0}, "structure_from_the_learned_potentials": {"cell_angstrom": [10.5, 10.5, 28.0], "elements": "Si O Si O O O O O O Si O O O O Si Si O Si O Si O O O O Si O Si Si O O Si O O Si Si Si O O O Si O Si O O O Si Si Si Si O O O O O O O O O O O Si Si O O Si O O Si O O O O O O O Hf Hf O O Hf O O O Hf O O Hf O Hf O O Hf O Hf O O Hf Hf O O Hf O O Hf O O O O Hf Hf Hf O O O O O Hf O Hf O O O O O O O O Hf Hf O O O Hf Hf Hf O O O O O O Hf Hf O O La Zr La O Zr O O O O O", "tags": "00010100001101010001111001111001111101100101001000011001000111011110001111212111112121212121211111221211212122221112212222211211122122121222122211111111111", "positions_angstrom": [[9.522, 5.212, 6.439], [1.116, 10.161, 7.649], [8.882, 2.516, 6.432], [2.044, 9.867, 12.112], [2.77, 6.05, 5.606], [8.024, 3.149, 12.114], [8.828, 3.955, 5.655], [6.67, 3.954, 9.005], [2.35, 8.626, 5.724], [1.227, 9.735, 6.06], [10.191, 0.233, 12.459], [9.224, 10.266, 14.846], [7.623, 1.512, 6.165], [4.412, 8.207, 10.171], [9.323, 7.994, 6.378], [3.478, 4.425, 9.137], [2.025, 3.406, 5.344], [4.542, 7.228, 8.889], [2.175, 1.933, 7.395], [2.852, 0.461, 11.197], [6.136, 2.029, 10.904], [0.8, 1.918, 9.551], [2.352, 1.974, 11.613], [5.944, 7.46, 8.071], [6.15, 8.318, 6.691], [4.348, 0.02, 11.641], [9.238, 0.835, 13.654], [9.964, 7.883, 9.559], [2.754, 0.291, 9.584], [8.635, 5.38, 7.806], [1.447, 2.0, 5.937], [6.392, 9.79, 10.251], [4.284, 3.076, 9.455], [5.897, 1.937, 15.847], [9.889, 5.136, 11.204], [1.399, 2.959, 10.688], [1.71, 0.561, 5.217], [2.172, 4.228, 10.038], [5.577, 8.54, 12.626], [3.375, 7.465, 6.175], [9.518, 6.581, 5.596], [7.554, 1.702, 11.631], [7.717, 8.217, 6.271], [4.358, 5.732, 9.481], [3.365, 7.484, 7.8], [2.111, 4.739, 6.32], [0.475, 9.388, 11.979], [8.258, 4.146, 8.782], [6.875, 0.624, 7.331], [3.033, 4.495, 7.616], [9.944, 7.774, 7.885], [4.99, 1.201, 14.786], [0.373, 3.855, 11.575], [5.924, 9.937, 6.783], [8.842, 2.826, 8.03], [8.524, 8.536, 9.95], [4.935, 7.755, 5.719], [0.576, 4.932, 6.818], [10.242, 9.147, 5.69], [0.41, 8.978, 10.37], [7.899, 10.016, 9.746], [5.815, 2.647, 9.449], [5.98, 1.523, 8.323], [0.08, 8.172, 12.949], [5.247, 9.166, 11.198], [8.864, 4.439, 10.197], [8.287, 7.762, 15.09], [1.67, 0.915, 8.547], [10.326, 1.927, 6.06], [8.086, 10.448, 8.176], [10.31, 6.471, 10.321], [1.207, 8.957, 18.49], [6.744, 6.236, 16.846], [9.96, 0.331, 17.24], [1.433, 4.6, 22.779], [1.353, 10.24, 16.815], [8.438, 6.045, 21.249], [2.619, 5.131, 16.481], [8.329, 8.493, 17.959], [10.308, 7.531, 18.466], [6.782, 5.582, 13.832], [1.864, 1.714, 16.537], [6.681, 2.21, 20.773], [10.154, 1.82, 18.553], [1.426, 2.157, 22.716], [4.233, 7.238, 14.867], [3.182, 3.453, 22.355], [0.155, 7.119, 16.575], [6.683, 3.46, 22.359], [1.321, 6.188, 19.131], [4.936, 9.851, 22.775], [3.405, 8.81, 18.862], [10.18, 7.452, 20.758], [3.238, 1.847, 18.222], [8.379, 1.085, 19.164], [1.437, 1.063, 19.105], [8.011, 9.596, 16.239], [3.076, 5.462, 18.407], [6.686, 10.18, 20.962], [8.439, 9.857, 22.773], [6.593, 1.857, 18.606], [3.186, 4.924, 20.964], [7.689, 0.844, 13.02], [6.619, 7.326, 18.617], [10.183, 10.179, 20.952], [4.875, 1.037, 19.231], [3.181, 2.202, 20.768], [6.965, 0.936, 16.734], [4.936, 0.794, 21.253], [10.186, 8.706, 22.342], [1.434, 0.791, 21.241], [10.175, 2.206, 20.762], [9.993, 3.538, 17.522], [6.188, 9.059, 15.595], [8.568, 6.114, 18.935], [8.434, 2.164, 22.725], [4.936, 6.042, 21.252], [1.994, 9.04, 15.358], [3.187, 8.705, 22.346], [6.696, 7.458, 20.767], [3.19, 7.451, 20.763], [3.188, 10.176, 20.955], [4.93, 4.603, 22.784], [7.243, 3.642, 18.232], [1.213, 5.921, 14.4], [1.436, 7.409, 22.711], [4.992, 2.453, 17.138], [2.411, 6.986, 15.637], [8.381, 4.856, 17.315], [8.446, 7.414, 22.724], [6.685, 4.93, 20.97], [3.27, 10.289, 17.563], [8.434, 0.798, 21.247], [1.435, 6.037, 21.245], [6.285, 7.047, 15.014], [4.929, 2.16, 22.729], [9.183, 4.951, 15.361], [4.941, 7.41, 22.722], [8.435, 4.608, 22.78], [10.185, 4.924, 20.959], [4.968, 6.032, 19.131], [6.691, 8.707, 22.351], [10.181, 3.454, 22.351], [1.437, 9.851, 22.766], [5.363, 8.789, 18.718], [0.875, 3.681, 15.475], [9.896, 6.83, 14.271], [4.251, 9.694, 14.215], [8.42, 0.842, 10.535], [7.986, 4.016, 13.874], [9.676, 2.324, 14.192], [2.576, 3.604, 18.587], [3.191, 7.4, 17.539], [6.847, 3.113, 15.267], [9.333, 5.557, 12.682]]}, "structure_after_r2SCAN": {"cell_angstrom": [10.5, 10.5, 28.0], "elements": "Si O Si O O O O O O Si O O O O Si Si O Si O Si O O O O Si O Si Si O O Si O O Si Si Si O O O Si O Si O O O Si Si Si Si O O O O O O O O O O O Si Si O O Si O O Si O O O O O O O Hf Hf O O Hf O O O Hf O O Hf O Hf O O Hf O Hf O O Hf Hf O O Hf O O Hf O O O O Hf Hf Hf O O O O O Hf O Hf O O O O O O O O Hf Hf O O O Hf Hf Hf O O O O O O Hf Hf O O La Zr La O Zr O O O O O", "tags": "00010100001101010001111001111001111101100101001000011001000111011110001111212111112121212121211111221211212122221112212222211211122122121222122211111111111", "positions_angstrom": [[9.522, 5.212, 6.439], [1.116, 10.161, 7.649], [8.882, 2.516, 6.432], [2.086, 9.866, 11.999], [2.77, 6.05, 5.606], [8.008, 3.095, 12.002], [8.828, 3.955, 5.655], [6.67, 3.954, 9.005], [2.35, 8.626, 5.724], [1.227, 9.735, 6.06], [10.334, 0.422, 12.302], [9.572, 10.275, 14.704], [7.623, 1.512, 6.165], [4.408, 8.174, 10.2], [9.323, 7.994, 6.378], [3.495, 4.421, 9.129], [2.025, 3.406, 5.344], [4.542, 7.228, 8.889], [2.175, 1.933, 7.395], [2.921, 0.469, 11.129], [6.131, 1.949, 10.892], [0.807, 1.9, 9.566], [2.433, 1.978, 11.557], [5.944, 7.46, 8.071], [6.15, 8.318, 6.691], [4.391, -0.014, 11.621], [9.386, 0.905, 13.551], [10.006, 7.905, 9.53], [2.825, 0.316, 9.523], [8.635, 5.38, 7.806], [1.447, 2.0, 5.937], [6.4, 9.729, 10.211], [4.3, 3.08, 9.464], [5.791, 2.147, 15.429], [9.971, 5.165, 11.124], [1.428, 2.956, 10.68], [1.71, 0.561, 5.217], [2.178, 4.226, 10.012], [5.681, 8.537, 12.615], [3.375, 7.465, 6.175], [9.518, 6.581, 5.596], [7.553, 1.621, 11.618], [7.717, 8.217, 6.271], [4.375, 5.727, 9.467], [3.365, 7.484, 7.8], [2.111, 4.739, 6.32], [0.494, 9.504, 11.824], [8.258, 4.146, 8.782], [6.875, 0.624, 7.331], [3.033, 4.495, 7.616], [9.944, 7.774, 7.885], [5.074, 1.511, 14.179], [0.416, 3.875, 11.57], [5.924, 9.937, 6.783], [8.842, 2.826, 8.03], [8.545, 8.491, 9.952], [4.935, 7.755, 5.719], [0.576, 4.932, 6.818], [10.242, 9.147, 5.69], [0.431, 9.09, 10.219], [7.91, 9.963, 9.726], [5.826, 2.634, 9.459], [5.98, 1.523, 8.323], [-0.053, 8.292, 12.698], [5.273, 9.138, 11.185], [8.941, 4.443, 10.154], [8.054, 8.043, 14.607], [1.67, 0.915, 8.547], [10.326, 1.927, 6.06], [8.086, 10.448, 8.176], [10.429, 6.499, 10.264], [0.842, 8.956, 18.126], [6.432, 6.33, 16.302], [9.526, 0.191, 17.024], [1.042, 4.554, 22.297], [0.858, 10.123, 16.275], [8.047, 5.999, 20.767], [2.604, 5.189, 15.998], [7.99, 8.512, 17.549], [9.958, 7.528, 18.047], [6.607, 5.67, 13.38], [1.408, 1.589, 16.056], [6.29, 2.164, 20.291], [9.76, 1.793, 18.153], [1.036, 2.111, 22.235], [4.08, 7.403, 14.434], [2.791, 3.407, 21.874], [-0.107, 7.503, 16.095], [6.292, 3.414, 21.878], [0.921, 6.124, 18.616], [4.545, 9.805, 22.294], [3.014, 8.89, 18.431], [9.789, 7.406, 20.276], [2.821, 1.792, 17.708], [7.972, 1.079, 18.732], [1.084, 1.054, 18.655], [7.884, 9.701, 15.903], [2.763, 5.45, 17.948], [6.295, 10.133, 20.481], [8.048, 9.811, 22.292], [6.19, 1.83, 18.177], [2.795, 4.878, 20.482], [7.799, 0.778, 13.017], [6.255, 7.339, 18.078], [9.792, 10.133, 20.47], [4.446, 0.978, 18.739], [2.79, 2.156, 20.286], [6.826, 1.094, 16.264], [4.546, 0.748, 20.772], [9.795, 8.66, 21.86], [1.043, 0.745, 20.759], [9.784, 2.16, 20.28], [9.463, 3.479, 17.148], [5.96, 9.176, 15.434], [8.142, 6.084, 18.449], [8.044, 2.118, 22.243], [4.546, 5.996, 20.77], [1.86, 9.061, 14.88], [2.797, 8.659, 21.864], [6.306, 7.412, 20.285], [2.799, 7.405, 20.281], [2.797, 10.129, 20.473], [4.539, 4.557, 22.302], [6.668, 3.674, 17.977], [1.019, 6.007, 14.112], [1.045, 7.363, 22.229], [4.674, 2.389, 16.636], [2.324, 7.059, 15.196], [7.794, 4.745, 16.851], [8.055, 7.368, 22.242], [6.294, 4.884, 20.488], [2.857, 10.265, 17.007], [8.043, 0.752, 20.765], [1.044, 5.991, 20.763], [6.114, 7.304, 14.369], [4.538, 2.114, 22.248], [8.981, 5.164, 15.113], [4.55, 7.364, 22.24], [8.044, 4.562, 22.299], [9.794, 4.878, 20.478], [4.626, 5.974, 18.65], [6.3, 8.661, 21.87], [9.791, 3.408, 21.87], [1.046, 9.805, 22.284], [4.956, 8.764, 18.319], [0.672, 3.794, 15.362], [9.762, 7.013, 14.072], [4.082, 9.94, 14.221], [8.423, 0.771, 10.53], [7.896, 4.239, 13.578], [9.651, 2.417, 14.071], [2.077, 3.579, 17.875], [2.807, 7.409, 17.169], [6.783, 3.459, 15.2], [9.258, 5.618, 12.508]]}, "run_times": ["melt and quench of 2 cells with the learned potential PET-MAD, 64 runs (155 atoms): 3,767 to 5,596 s each on 4 vCPUs (AMD EPYC, Intel Xeon).", "r²SCAN relaxation, 128 runs (155 atoms): 109 to 782 s each on 16 vCPUs (AMD EPYC, Intel Xeon).", "HSE06 single point, 3 runs (155 atoms): 532 to 714 s each on 16 vCPUs (AMD EPYC, Intel Xeon)."]}